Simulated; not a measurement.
{"formula": "Ba2Ag4Zn3In", "space_group": "P-4m2", "property": "orbital make-up of the electronic states", "method": {"name": "r²SCAN, with Löwdin's projections of the states", "program": "our DFT code", "known_error": "In our tests on 61 crystals, our DFT code and VASP agreed within 0.05 eV on a centre and 1 point on a share nine times in ten, but another choice of orbitals often changes a share by 10 to 60% of itself, and typically moves a centre by 0.1 eV, or by 0.3 for an early metal's d and 0.7 for a metal's p."}, "notes": ["Our DFT code projects the states on free atoms' orbitals, made orthogonal by Löwdin's method, and our own script averages over energy, so counts and shares are approximate.", "A shell's centre is the mean energy of the middle 80% of its filled states, over all its element's atoms, and its marks are the means around their 10% and 90% points. Its count includes its share of the bonds, so a formally empty shell has one too.", "In our tests against measurement (in arXiv:1505.05245 and arXiv:2007.11150), r²SCAN put the d states of Zn and Cd 1.6 to 3.2 eV too high.", "Energies are from the Fermi level, and states are counted down to −12 eV, or −17 for Ba 5p, Zn 3d, In 5s and In 5p. A shell may have gaps between its marks, so its centre is a mean and needn't be a level. Weight in a distant band can pull a mark far out, and the centre too.", "Densities of states are of both spins, and are converged to about 5%, except beside narrow peaks and in dips. Those at the Fermi level are averaged over about 0.1 eV, so beside a steep edge they take in its tail.", "The empty d shell of Ba is projected on for the shares, and not for the counts.", "The d shell of Ba is wide enough to take in part of the neighbours' states, so its weight at the Fermi level can be too high.", "These states are calculated without spin–orbit coupling, which would split Ba 5p and In 5p."], "caution": "Some of these results are doubtful; see the notes after them.", "structure": {"cell": {"a": 4.767, "c": 10.641}, "sites": [["Ba", "2g", 0, 0.5, 0.2411], ["Ag", "1a", 0, 0, 0], ["Ag", "1b", 0.5, 0.5, 0], ["Ag", "2g", 0, 0.5, 0.6363], ["Zn", "1c", 0.5, 0.5, 0.5], ["Zn", "2g", 0, 0.5, 0.8867], ["In", "1d", 0, 0, 0.5]], "relaxed_in": "r²SCAN", "starting_structure": "a calculated one from the Alexandria database"}, "values": {"filled_shells": {"Ba 5p": {"electrons_per_atom": 6.0, "centre_eV": -13.88, "lower_mark_eV": -14.0, "upper_mark_eV": -13.8}, "Ag 4d": {"electrons_per_atom": 9.9, "centre_eV": -5.05, "lower_mark_eV": -5.9, "upper_mark_eV": -4.5}, "Zn 3d": {"electrons_per_atom": 10.0, "centre_eV": -7.44, "lower_mark_eV": -7.5, "upper_mark_eV": -7.1}, "In 5s": {"electrons_per_atom": 1.6, "centre_eV": -5.33, "lower_mark_eV": -7.5, "upper_mark_eV": -1.7}, "In 5p": {"electrons_per_atom": 2.9, "centre_eV": -2.15, "lower_mark_eV": -5.9, "upper_mark_eV": -0.2}}, "states_at_the_fermi_level_per_eV_per_atom": 0.47, "mean_states_per_eV_per_atom_in_ranges_from_the_fermi_level": {"−1.5 to 0 eV": 0.37, "−0.3 to 0 eV": 0.48, "0 to 0.3 eV": 0.51, "0 to 1.5 eV": 0.52}, "shares_at_the_fermi_level_percent": {"Ba 5d": 30, "In 5p": 21, "Ag 4d": 3, "In 5s": 1, "the rest": 46}, "states_at_the_fermi_level_per_eV_per_atom_of_its_element": {"Ba 5d": 0.69, "Ag 4d": 0.034, "Zn 3d": 0.004, "In 5s": 0.036, "In 5p": 0.97}}, "ground_state": {"method": "r²SCAN", "program": "our DFT code", "energy_above_hull_meV_per_atom": 67, "magnetic_order": "none"}, "notes_on_the_results": {"notes": ["Within 1.5 eV of the Fermi level the density of states, per eV and atom and averaged over about 0.1 eV, is highest (0.67) at +0.70 eV. Within 1.5 eV of the Fermi level it is lowest (0.27) at −1.30 eV.", "The rest of the states lies in shells that aren't named, such as most elements' outer s, or in no orbital, as between the atoms. At the Fermi level it is so large that the named shells are a poor description. Most metals' empty p shells aren't projected on, so their neighbours' counts and shares take in part of that weight."]}, "run_times": {"this_property": ["Our DFT code, r²SCAN single point with density of states, 2 runs (10 atoms, 256 k-points, 1,372-point k-mesh for the density of states): 39 to 52 s each on 16 vCPUs (AMD EPYC).", "Of these, the runs added for the analysis of the shells (methods run: r²SCAN) used 14 vCPU-minutes.", "Of these, the runs added for the analysis of the Fermi level (methods run: r²SCAN) used 10 vCPU-minutes.", "A calculation may also rest on runs that weren't added for it."]}}